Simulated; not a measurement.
{"formula": "FePd3", "space_group": "Pm-3m", "property": "an error bar on a formation energy", "method": {"name": "BEEF-vdW's ensemble, starting from the crystal as relaxed in r²SCAN", "program": "VASP 6.6.1", "settings": {"compare": "elements"}, "run_in": "BEEF-vdW", "as_run": ["Energies in BEEF-vdW, by VASP. Each spread is one standard deviation over its ensemble of functionals, with the structures and densities held.", "The crystal was relaxed again in BEEF-vdW, from its ground state's magnetic order, and its volume grew by 5.1%."], "by_quantity": ["formation energy: BEEF-vdW, with its ensemble's spread"], "in_general": "The crystal, its elements and competing phases are relaxed in BEEF-vdW, which has an ensemble of variants (Wellendorff et al., 2012). All variants are GGAs with the same dispersion, so their spread misses shared errors. Of our 124 nonmagnetic compounds, 65% had a measured enthalpy within one spread. BEEF-vdW's formation enthalpies averaged 0.18 eV per atom too shallow for insulators, 0.12 for carbides, nitrides and borides, and about right for intermetallics. VASP gives the energies, their parts, forces and stresses, and ASE makes the ensemble's members from the parts. Our own scripts step the structures to their minima, take differences between phases, and work out the members' spread and shares."}, "notes": ["Energies in BEEF-vdW, by VASP. Each spread is one standard deviation over its ensemble of functionals, with the structures and densities held.", "It wasn't set against any competing phase.", "All the ensemble's functionals are GGAs, so its spread leaves out what a U or exact exchange would do to d or f electrons with moments. Our 124 test compounds had no moments."], "structure": {"cell": {"a": 3.861}, "sites": [["Fe", "1a", 0, 0, 0], ["Pd", "3c", 0, 0.5, 0.5]], "relaxed_in": "r²SCAN", "starting_structure": "a calculated one from the Materials Project"}, "values": {"formation_energy_in_BEEF-vdW_in_eV_per_atom": -0.11, "spread_of_the_formation_energy_over_BEEF-vdW's_ensemble_in_eV_per_atom": 0.071}, "notes_on_the_results": {"notes": ["The crystal was relaxed again in BEEF-vdW, from its ground state's magnetic order, and its volume grew by 5.1%.", "Formation energy: −0.110 eV per atom, with a spread of 0.071, from ferromagnetic bcc Fe (space group Im-3m) and fcc Pd (space group Fm-3m, ferromagnetic in BEEF-vdW, unlike the real metal)."], "on_the_method": {"uncertainty_of_the_calculation": {"formation energy": "0.07 eV per atom"}}}, "run_times": {"this_calculation": ["VASP, BEEF-vdW single point (4 atoms, 5×5×5 k-mesh, spin-polarised, light settings): 20 s on 16 vCPUs (Intel Xeon).", "The learned potential PET-OMat, finite-difference Hessian to precondition DFT's relaxation, 2 runs (4 atoms): 11 to 12 s each on 4 vCPUs (AMD EPYC).", "VASP, BEEF-vdW relaxation, 2 runs (4 atoms, spin-polarised): 2.0 min (500 k-points, 4 steps) and 5.0 min (2,048 k-points, 3 steps) on 16 vCPUs.", "VASP, BEEF-vdW single point with its error ensemble, 3 runs (spin-polarised): from 33 s (1 atom, 21×21×21 k-mesh) to 1.9 min (4 atoms, 2,048 k-points) on 16 vCPUs (AMD EPYC), summing to 3.2 min.", "Together these used 2.8 vCPU-hours."]}}